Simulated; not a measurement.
{"formula": "Hf4AuZn3", "space_group": "Pmm2", "property": "orbital make-up of the electronic states", "method": {"name": "r²SCAN, with Löwdin's projections of the states", "program": "our DFT code", "known_error": "In our tests on 61 crystals, our DFT code and VASP agreed within 0.05 eV on a centre and 1 point on a share nine times in ten, but another choice of orbitals often changes a share by 10 to 60% of itself, and typically moves a centre by 0.1 eV, or by 0.3 for an early metal's d and 0.7 for a metal's p."}, "notes": ["Our DFT code projects the states on free atoms' orbitals, made orthogonal by Löwdin's method, and our own script averages over energy, so counts and shares are approximate.", "A shell's centre is the mean energy of the middle 80% of its filled states, over all its element's atoms, and its marks are the means around their 10% and 90% points. Its count includes its share of the bonds, so a formally empty shell has one too.", "In our tests against measurement (in arXiv:1505.05245 and arXiv:2007.11150), r²SCAN put the d states of Zn and Cd 1.6 to 3.2 eV too high.", "Energies are from the Fermi level, and states are counted down to −12 eV, or −17 for Hf 5d and Zn 3d. A shell may have gaps between its marks, so its centre is a mean and needn't be a level. Weight in a distant band can pull a mark far out, and the centre too.", "Densities of states are of both spins, and are converged to about 5%, except beside narrow peaks and in dips. Those at the Fermi level are averaged over about 0.1 eV, so beside a steep edge they take in its tail.", "The rest of the states lies in shells that aren't named, such as most elements' outer s, or in no orbital, as between the atoms. Most metals' empty p shells aren't projected on, so their neighbours' counts and shares take in part of that weight.", "These states are calculated without spin–orbit coupling, which would split Au 5d and Hf 5d."], "values": {"filled_shells": {"Hf 5d": {"electrons_per_atom": 3.3, "centre_eV": -1.82, "lower_mark_eV": -5.6, "upper_mark_eV": -0.3}, "Au 5d": {"electrons_per_atom": 9.5, "centre_eV": -5.56, "lower_mark_eV": -6.6, "upper_mark_eV": -4.2}, "Zn 3d": {"electrons_per_atom": 9.9, "centre_eV": -7.37, "lower_mark_eV": -7.7, "upper_mark_eV": -6.8}}, "states_at_the_fermi_level_per_eV_per_atom": 0.71, "mean_states_per_eV_per_atom_in_ranges_from_the_fermi_level": {"−1.5 to 0 eV": 0.79, "−0.3 to 0 eV": 0.82, "0 to 0.3 eV": 0.76, "0 to 1.5 eV": 0.62}, "shares_at_the_fermi_level_percent": {"Hf 5d": 77, "Au 5d": 2, "Zn 3d": 1, "the rest": 19}, "states_at_the_fermi_level_per_eV_per_atom_of_its_element": {"Hf 5d": 1.09, "Au 5d": 0.14, "Zn 3d": 0.023}}, "structure": {"cell": {"a": 3.303, "b": 4.153, "c": 10.784}, "sites": [["Hf", "1a", 0, 0, 0], ["Hf", "1b", 0, 0.5, 0.3191], ["Hf", "1c", 0.5, 0, 0.4906], ["Hf", "1d", 0.5, 0.5, 0.8257], ["Au", "1a", 0, 0, 0.7265], ["Zn", "1b", 0, 0.5, 0.5805], ["Zn", "1c", 0.5, 0, 0.2266], ["Zn", "1d", 0.5, 0.5, 0.0892]], "relaxed_in": "r²SCAN", "starting_structure": "a calculated one from the Alexandria database"}, "ground_state": {"method": "r²SCAN", "program": "our DFT code", "energy_above_hull_meV_per_atom": 52, "magnetic_order": "none"}, "notes_on_the_results": {"notes": ["Within 1.5 eV of the Fermi level the density of states, per eV and atom and averaged over about 0.1 eV, is highest (1.11) at −0.70 eV. It stays above half of that from −1.48 to +0.93 eV. Within 1.5 eV of the Fermi level it is lowest (0.44) at the upper end of that range."]}, "run_times": {"this_property": ["Our DFT code, r²SCAN single point with density of states (8 atoms, 396 k-points, 1,920-point k-mesh for the density of states): 65 s on 16 vCPUs (AMD EPYC)."]}}